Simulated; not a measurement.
{"formula": "In2Te5", "space_group": "C2/m", "property": "Bader charges", "method": {"name": "r²SCAN+rVV10, with Bader's analysis of the density", "program": "our DFT code", "known_error": "In our tests on over 100 crystals, our DFT code's and VASP's mean charges of an element differed by 0.01 e in the median, and by about 0.3 e at most, in perchlorates, where our DFT code's match a calculation with all the electrons."}, "notes": ["Sites are numbered by element in the order of the structure's list, and are given only where an element's atoms differ by 0.05 e or more.", "A Bader charge is not an oxidation state: in a salt it's usually smaller, and in an alloy it also counts how the atoms share the space.", "Our own script averages the atoms' charges, and gives any maximum of the density on a bond between two like atoms of a non-metal or metalloid to those atoms.", "The values leave out spin–orbit coupling.", "The remaining notes are on the crystal's structure and ground state.", "Without spin–orbit coupling, a narrow gap in r²SCAN+rVV10 of a compound of Sb, Te, Hg or Tl can be too wide as well as too narrow."], "structure": {"cell": {"a": 13.619, "b": 4.325, "c": 9.984, "beta": 124.38}, "sites": [["In", "4i", 0.3837, 0, 0.6017], ["Te", "2a", 0, 0, 0], ["Te", "4i", 0.1795, 0, 0.6185], ["Te", "4i", 0.3996, 0, 0.1051]], "relaxed_in": "r²SCAN+rVV10", "starting_structure": "a calculated one from the Alexandria database"}, "values": {"mean_charges_e": {"In": 0.8, "Te": -0.32}, "charges_of_unlike_sites_e": {"Te1": 0.09, "Te2": -0.55, "Te3": -0.3}, "mean_basin_volumes_Å3": {"In": 23.0, "Te": 39.3}}, "ground_state": {"method": "r²SCAN+rVV10", "program": "our DFT code", "energy_above_hull_meV_per_atom": 0, "magnetic_order": "none"}, "run_times": {"this_property": ["Our DFT code, r²SCAN+rVV10 single point with Bader charges (7 atoms, 180 k-points): 23 s on 4 vCPUs (AMD EPYC)."]}}